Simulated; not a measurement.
{"formula": "Rb2CaGeBr6", "space_group": "Fm-3m", "property": "refractive index and optical absorption", "method": {"name": "r²SCAN+rVV10 by independent particles, moved to HSE06's gap, without excitons, local fields, phonons or spin–orbit coupling", "program": "dft", "known_error": "In our tests on 54 crystals with direct gaps over 1.2 eV, it missed the refractive index measured below the gap by 3% on average, while Abbe numbers were about a quarter too high, and absorption near the edge was often only half the measured."}, "notes": ["The onsets rest on HSE06's gap, which is too narrow in such halides, and leave out excitons, which lower a real edge and so take back part of that error. In our tests on five, that gap lay from 1.5 eV under the measured edge of absorption to 0.3 above it.", "The remaining notes are on the crystal's structure and ground state.", "The gap of a halide in r²SCAN+rVV10 is typically 25 to 35% too narrow, by our tests."], "structure": {"cell": {"a": 11.128}, "sites": [["Rb", "8c", 0.25, 0.25, 0.25], ["Ca", "4a", 0, 0, 0], ["Ge", "4b", 0.5, 0.5, 0.5], ["Br", "24e", 0.2532, 0, 0]], "relaxed_in": "r²SCAN+rVV10", "starting_structure": "a calculated one from the Alexandria database"}, "values": {"refractive_index_at_long_wavelengths": 1.9, "electronic_permittivity": 3.6, "refractive_index_at_589_nm": 1.97, "abbe_number": 18, "onset_of_direct_absorption_at_1_per_μm_eV": 4.06, "onset_above_band_gap_eV": 0.01, "onset_of_direct_absorption_at_10_per_μm_eV": 4.3, "direct_absorption_at_589_nm_per_μm": 0, "efficiency_of_an_ideal_solar_cell_0.5_μm_thick_by_direct_absorption_percent": 0.0}, "ground_state": {"method": "r²SCAN+rVV10", "program": "dft", "energy_above_hull_meV_per_atom": 57, "magnetic_order": "none"}, "notes_on_the_results": {"notes": ["Every transition is moved up by 0.51 eV, which makes the least direct gap 4.05 eV, as in HSE06. That is also its band gap.", "The transition across r²SCAN+rVV10's least direct gap, at L, is allowed: its Kane energy 2|p|²/m is 1.92 eV, as a mean over polarisations.", "Up to 11 eV, the mean ε₂, smoothed by 0.1 eV, has peaks of 4.5 at 4.8 eV, 5.9 at 6.7 eV, 4.1 at 8.5 eV and 2.6 at 9.9 eV."]}, "run_times": {"this_property": ["HSE06 single point with band energies (10 atoms, 16 k-points, bands at 2 k-points): 15 s on 16 vCPUs (Intel Xeon).", "r²SCAN+rVV10 single point with independent-particle optics (10 atoms, 4×4×4 k-mesh, 107 bands, k·p interpolation between the k-points): 54 s on 4 vCPUs (Intel Xeon).", "r²SCAN+rVV10 single point with independent-particle optics (10 atoms, 4×4×4 k-mesh, 1 k-point for the optics, 33 empty bands): 36 s on 4 vCPUs (Intel Xeon).", "Together these used 10 vCPU-minutes."]}}